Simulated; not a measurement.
{"formula": "RbCuCl2F", "space_group": "I4/mcm", "property": "effective masses", "method": {"name": "r²SCAN without spin–orbit coupling or phonons, as the bare bands' conductivity masses, averaged over each edge's carriers at 300 K", "program": "The DFT code and BoltzTraP2 26.3.1", "known_error": "We have no test on magnets, whose masses depend strongly on the functional."}, "notes": ["A carrier's mass is the harmonic mean over directions.", "The distance to the next band is the least at one k-point, among the states within 0.1 eV of the edge.", "The moments are held in their order, which a real crystal may have lost at 300 K. Another order, even of nearly the same energy, can halve or double a heavy mass.", "The remaining notes are on the crystal's structure and ground state.", "r²SCAN can choose the wrong magnetic order, or give one to a crystal that really has none."], "caution": "Some of these results are doubtful; see the notes after them.", "values": {"electron_mass_mₑ": 2.6, "electron_masses_by_direction_mₑ": {"in the ab plane": 10, "along c": 1.1}, "electron_density_of_states_mass_mₑ": 6.1, "effective_density_of_conduction_states_at_300_K_per_cm3": 3.8e+20, "distance_to_the_next_conduction_band_of_its_spin_eV": 0.0, "hole_mass_mₑ": 1.2, "hole_masses_by_direction_mₑ": {"in the ab plane": 1.0, "along c": 2.2}, "hole_density_of_states_mass_mₑ": 1.2, "effective_density_of_valence_states_at_300_K_per_cm3": 3.4e+19, "distance_to_the_next_valence_band_of_its_spin_eV": 0.48}, "structure": {"cell": {"a": 7.473, "c": 7.769}, "sites": [["Rb", "4a", 0, 0, 0.25], ["Cu", "4d", 0, 0.5, 0], ["Cl", "8h", 0.2122, 0.7122, 0], ["F", "4b", 0, 0.5, 0.25]], "relaxed_in": "r²SCAN", "starting_structure": "a calculated one, made by putting other elements into a structure from the Materials Project or the Crystallography Open Database and relaxing it with the learned potential PET-OMat"}, "ground_state": {"method": "r²SCAN", "program": "dft", "energy_above_hull_meV_per_atom": 31, "magnetic_order": "antiferromagnetic"}, "notes_on_the_results": {"notes": ["The gap of these bands, 1.19 eV, is well under HSE06's, 3.42, but HSE06 can overstate the gaps of such compounds, so either may be the nearer.", "The magnetic cell is twice as large as the crystal's primitive cell. That folds the bands, so the next band can be the same one, brought from another wavevector.", "The remaining notes are on the crystal's structure and ground state.", "Without a U, the gap in r²SCAN of a compound with moments on an open d shell can be several times too narrow."]}, "run_times": {"this_property": ["r²SCAN single point with band energies, 5 runs (20 atoms, 5×5×5 k-mesh, spin-polarised): from 26 s (bands at 24 k-points) to 2.3 min (bands at 320 k-points) on 16 vCPUs, summing to 5.1 min.", "BoltzTraP2, band interpolation and Boltzmann transport (20 atoms, 8 bands, 294 irreducible k-points): 3 s on 4 vCPUs (AMD EPYC).", "Together these used 82 vCPU-minutes."]}}